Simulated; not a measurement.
{"formula": "Cu3(TeO3)2F2", "space_group": "C2/m", "property": "Bader charges", "method": {"name": "r²SCAN+U+rVV10 (U = 3 eV on Cu), with Bader's analysis of the density", "program": "our DFT code", "known_error": "In our tests on over 100 crystals, our DFT code's and VASP's mean charges of an element differed by 0.01 e in the median, and by about 0.3 e at most, in perchlorates, where our DFT code's match a calculation with all the electrons."}, "notes": ["Sites are numbered by element in the order of the structure's list, and are given only where an element's atoms differ by 0.05 e or more.", "A Bader charge is not an oxidation state: in a salt it's usually smaller, and in an alloy it also counts how the atoms share the space.", "Our own script averages the atoms' charges, and gives any maximum of the density on a bond between two like atoms of a non-metal or metalloid to those atoms.", "The values leave out spin–orbit coupling.", "The remaining notes are on the crystal's structure and ground state.", "In our tests on ten oxides and oxychlorides of divalent Cu, the gap in r²SCAN with a U missed measured ones by 0.4 eV on average, and was from 1.0 too narrow to 0.4 too wide.", "r²SCAN+U+rVV10 can choose the wrong magnetic order, or give one to a crystal that really has none."], "structure": {"cell": {"a": 9.214, "b": 6.243, "c": 6.698, "beta": 105.85}, "sites": [["Cu", "2a", 0, 0, 0], ["Cu", "4i", 0.4352, 0, 0.1973], ["Te", "4i", 0.1696, 0, 0.6792], ["O", "4i", 0.3604, 0, 0.8568], ["O", "8j", 0.0734, 0.1956, 0.823], ["F", "4i", 0.3089, 0, 0.3811]], "relaxed_in": "r²SCAN+U+rVV10 (U = 3 eV on Cu)", "starting_structure": "a calculated one from the Open Quantum Materials Database"}, "values": {"mean_charges_e": {"Cu": 1.3, "Te": 2.35, "O": -1.17, "F": -0.78}, "charges_of_unlike_sites_e": {"Cu1": 1.23, "Cu2": 1.33}, "mean_basin_volumes_Å3": {"Cu": 11.0, "Te": 18.9, "O": 13.7, "F": 16.3}}, "ground_state": {"method": "r²SCAN+U+rVV10", "program": "our DFT code", "energy_above_hull_meV_per_atom": 75, "magnetic_order": "antiferromagnetic"}, "run_times": {"this_property": ["Our DFT code, r²SCAN+U+rVV10 single point with Bader charges (26 atoms, 96 k-points, spin-polarised): 48 s on 16 vCPUs (AMD EPYC)."]}}